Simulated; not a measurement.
{"formula": "Ca3GeSe4", "space_group": "Pmm2", "property": "piezoelectric response", "method": {"name": "r²SCAN+rVV10, from the Berry phases and stresses of strained cells, the Born charges and the vibrations at Γ, at 0 K, with the response to a field in r²SCAN", "program": "dft", "known_error": "In our tests of r²SCAN on three crystals like wurtzite, d₃₃ was 2 to 20% from the measured one, and a soft crystal's coefficients, or those whose electrons' and atoms' parts largely cancel, can be much further off."}, "notes": ["The coefficients are the independent ones of one domain, in Voigt's notation, with x along a and y in the plane of a and b. e is for a held strain, and d for a free crystal. Both change sign in the inverted crystal.", "The remaining notes are on the crystal's structure and ground state.", "The gap in r²SCAN+rVV10 is typically 20 to 30% too narrow, by our tests."], "caution": "Some of these results are doubtful; see the notes after them.", "values": {"largest_longitudinal_e_C_per_m2": 1.23, "largest_longitudinal_d_pC_per_N": 12.6, "largest_shear_d_pC_per_N": 32.7, "size_of_hydrostatic_d_pC_per_N": 3.9, "largest_longitudinal_g_mV_m_per_N": 46.8, "largest_thickness_coupling_k2_percent": 4.0, "largest_shear_thickness_coupling_k2_percent": 9.5, "largest_clamped_film_e31f_C_per_m2": 1.19, "largest_harvesting_figure_GPa": 4.5, "e_C_per_m2": {"e15": 1.52, "e24": 0.32, "e31": -0.06, "e32": 0.23, "e33": 0.39}, "d_pC_per_N": {"d15": 32.7, "d24": 14.2, "d31": -3.2, "d32": 1.6, "d33": 5.5}, "elastic_constants_GPa": {"C11": 102, "C12": 17.4, "C13": 41.9, "C22": 125, "C23": 15.1, "C33": 91.5, "C44": 22.7, "C55": 46.3, "C66": 24.8}}, "structure": {"cell": {"a": 4.109, "b": 11.747, "c": 4.18}, "sites": [["Ca", "1a", 0, 0, 0], ["Ca", "2h", 0.5, 0.2519, 0.4945], ["Ge", "1b", 0, 0.5, 0.0365], ["Se", "1c", 0.5, 0, 0.4998], ["Se", "1d", 0.5, 0.5, 0.4382], ["Se", "2g", 0, 0.2538, 0.9961]], "relaxed_in": "r²SCAN+rVV10", "starting_structure": "a calculated one from the Open Quantum Materials Database"}, "ground_state": {"method": "r²SCAN+rVV10", "program": "dft", "energy_above_hull_meV_per_atom": 36, "magnetic_order": "none"}, "notes_on_the_results": {"notes": ["The longitudinal e is largest in size along (x, y, z) = (0.79, 0.00, 0.62), at +1.23 C/m². Of that, −0.33 comes from the electrons with the atoms held, and +1.56 from the atoms' shifts, to which the vibration at 62 cm⁻¹ (74% Ge and 25% Se, by kinetic energy) gives +1.23.", "A plate's most nearly longitudinal thickness vibration has a coupling k² of up to 4.0%, with the plate's normal along (x, y, z) = (0.68, 0.00, 0.73). Along it, the static permittivity with the cell held is 31.8, and the stiffness against stretching is 115 GPa. A shear thickness vibration's k² is up to 9.5%, with the normal along a. Its motion is along (x, y, z) = (0.00, 0.00, 1.00), with an e of 1.52 C/m² in size and a stiffness at zero field of 46.3 GPa. The static permittivity along that normal is 53.1.", "In a film that its substrate holds in the plane, the transverse coefficient e₃₁,f, which is the charge on its faces for a stretch in the plane, is up to 1.19 C/m² in size, with the film's normal along (x, y, z) = (0.75, 0.00, 0.67). With that normal, e₃₁,f is −1.19 C/m² for a stretch along (x, y, z) = (−0.67, 0.00, 0.75), against −0.01 for one across that. Of the −1.19, +0.24 comes from the electrons with the atoms held, and −1.43 from the atoms' shifts, which follow the vibration at 62 cm⁻¹ (74% Ge and 25% Se, by kinetic energy). The harvesting figure e₃₁,f²/ε is up to 4.5 GPa, with the normal along (x, y, z) = (0.69, 0.00, 0.73), where e₃₁,f is 1.16 C/m² in size and the film's relative permittivity is 33.5.", "In size, the largest longitudinal d is 12.6 pC/N, along (x, y, z) = (0.77, 0.00, 0.64). The largest voltage coefficient g of a plate with electrodes on its faces, which is d over the free crystal's permittivity, both along its normal, is 46.8 mV m/N, along (x, y, z) = (0.32, 0.00, 0.95). The largest shear coefficient of any cut is 32.7 pC/N in size, with the field along a, and the shear in a plane that contains the field. The hydrostatic coefficient, which is the polarisation that an equal pressure on all sides gives, is 3.9 pC/N in size. For a field along the polar axis, in whichever sense gives the larger result, the least of the three principal strain coefficients is −3.2 pC/N.", "A run warned that its k-mesh is coarse for the Berry phase, since the states at two neighbouring points overlap by only 0.74. So e and the figures that follow from it may be off, by an amount that we haven't tested.", "The remaining notes are on the crystal's structure and ground state.", "The crystal's relaxation began in space group Pm with 8 atoms in the primitive cell, and ended within 0.03 Å of the higher symmetry of space group Pmm2."]}, "run_times": {"this_property": ["r²SCAN+rVV10 finite-difference Γ-point phonons with their ground state (8 atoms, 120 k-points): 1.9 min on 16 vCPUs (Intel Xeon).", "r²SCAN DFPT permittivity and Born charges with their ground state (8 atoms, 120 k-points, 200-point k-mesh for the density and further k-points of its own for the field's response): 50 s on 16 vCPUs (AMD EPYC).", "r²SCAN+rVV10 single point with Berry-phase polarisation, 7 runs (8 atoms, 192 k-points): 15 to 34 s each on 4 vCPUs, summing to 3.1 min.", "Together these used 56 vCPU-minutes."]}}